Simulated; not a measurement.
{"formula": "Ru2Ir", "space_group": "Cm", "property": "electric field gradients and quadrupole couplings", "method": {"name": "r²SCAN", "program": "dft", "known_error": "These runs use's own PAW data, which differ from the ground state's."}, "notes": ["The gradients are for atoms at rest. Vzz is the tensor's principal value of largest size. A coupling is the size of eQVzz/h, for the isotope's tabulated quadrupole moment Q (Stone, IAEA, INDC(NDS)-0833, 2021). A site's number counts its element's sites in the structure's order.", "Spin–orbit coupling is left out, which can move the gradients at and beside Ir. In our tests it moved some heavy elements' by next to nothing, and Bi's in Bi₂Se₃ by over half."], "caution": "Some of these results are doubtful; see the notes after them.", "values": {"sites": {"Ru1": {"Vzz_1e21_V_per_m2": null}, "Ru2": {"Vzz_1e21_V_per_m2": -0.7, "asymmetry": 0.04, "isotope": "101Ru", "quadrupole_coupling_size_MHz": 7.77, "highest_NQR_line_MHz": 2.33}, "Ru3": {"Vzz_1e21_V_per_m2": null}, "Ru4": {"Vzz_1e21_V_per_m2": null}, "Ir1": {"Vzz_1e21_V_per_m2": -1.63, "asymmetry": 0.6, "Vzz_axis": "at 31° to its shortest bond (to Ru)", "isotope": "191Ir", "quadrupole_coupling_size_MHz": 32.2, "highest_NQR_line_MHz": 17.0}, "Ir2": {"Vzz_1e21_V_per_m2": -1.72, "asymmetry": 0.53, "Vzz_axis": "at 36° to its shortest bond (to Ru)", "isotope": "191Ir", "quadrupole_coupling_size_MHz": 33.9, "highest_NQR_line_MHz": 17.7}}}, "structure": {"cell": {"a": 9.801, "b": 2.713, "c": 6.374, "beta": 103.72}, "sites": [["Ru", "2a", 0, 0, 0], ["Ru", "2a", 0.0556, 0, 0.6124], ["Ru", "2a", 0.3338, 0, 0.6671], ["Ru", "2a", 0.6666, 0, 0.336], ["Ir", "2a", 0.3903, 0, 0.2814], ["Ir", "2a", 0.7211, 0, 0.9427]], "relaxed_in": "r²SCAN", "starting_structure": "a calculated one from the Alexandria database"}, "ground_state": {"method": "r²SCAN", "program": "dft", "energy_above_hull_meV_per_atom": 12, "magnetic_order": "none"}, "notes_on_the_results": {"notes": ["In 10²¹ V/m², Vzz comes out as +0.08 (asymmetry 0.44) at Ru1, −0.36 (asymmetry 0.06) at Ru3 and −0.21 (asymmetry 0.00) at Ru4. That isn't given as a value, since it changes much with the k-points.", "At Ir1, a coarser mesh of k-points changes the gradient by 6%.", "At Ir2, a coarser mesh of k-points changes the gradient by 6%.", "By Löwdin's projections in the DFT code, Ir1's d orbitals hold 7.80 electrons, and dxy + dx²−y² − (dxz + dyz)/2 − dz² is +0.03, with z along the axis of Vzz; Ir2's d orbitals hold 7.80 electrons, and dxy + dx²−y² − (dxz + dyz)/2 − dz² is +0.03, with z along the axis of Vzz. These counts move charge from anions to cations, so they compare only between sites with like neighbours, and to about 0.03 electron. A positive imbalance makes Vzz more positive, but uneven p orbitals, which aren't counted, often outweigh it.", "The gradient at Ir1 and Ir2 is less sure than the known error says.", "At Ru2, a coarser mesh of k-points may change the gradient by up to a quarter, or by 0.04 × 10²¹ V/m² where it is small.", "The remaining notes are on the crystal's structure and ground state.", "The crystal lies 12 meV per atom above another structure of this formula, one from Alexandria in space group Cmcm."]}, "run_times": {"this_property": ["r²SCAN single point with electric field gradients (6 atoms, 5,400 k-points): 69 s on 16 vCPUs (Intel Xeon).", "r²SCAN single point with electric field gradients on a coarser k-mesh as a check (6 atoms, 2,450 k-points): 86 s on 4 vCPUs (Intel Xeon).", "r²SCAN single point (6 atoms, 1,152 k-points): 30 s on 4 vCPUs (AMD EPYC).", "Together these used 26 vCPU-minutes."]}}